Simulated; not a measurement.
{"formula": "K2Ti4O9", "space_group": "C2/m", "property": "Bader charges", "method": {"name": "r²SCAN, with Bader's analysis of the density", "program": "our DFT code", "known_error": "In our tests on over 100 crystals, our DFT code's and VASP's mean charges of an element differed by 0.01 e in the median, and by about 0.3 e at most, in perchlorates, where our DFT code's match a calculation with all the electrons."}, "notes": ["Sites are numbered by element in the order of the structure's list, and are given only where an element's atoms differ by 0.05 e or more.", "A Bader charge is not an oxidation state: in a salt it's usually smaller, and in an alloy it also counts how the atoms share the space.", "Our own script averages the atoms' charges, and gives any maximum of the density on a bond between two like atoms of a non-metal or metalloid to those atoms.", "The remaining notes are on the crystal's structure and ground state.", "In a wide-gap oxide of Ti, V, Nb, Ta, Mo or W, the gap in r²SCAN is typically 0 to 15% below the measured edge of absorption, by our tests."], "values": {"mean_charges_e": {"K": 0.87, "Ti": 2.3, "O": -1.22}, "charges_of_unlike_sites_e": {"O1": -1.24, "O2": -1.28, "O3": -1.28, "O4": -1.28, "O5": -1.14, "O6": -1.19, "O7": -1.2, "O8": -1.18, "O9": -1.15}, "mean_basin_volumes_Å3": {"K": 19.2, "Ti": 7.1, "O": 14.5}}, "structure": {"cell": {"a": 18.35, "b": 3.772, "c": 12.035, "beta": 106.77}, "sites": [["K", "4i", 0.0227, 0, 0.329], ["K", "4i", 0.0834, 0, 0.0826], ["Ti", "4i", 0.2537, 0, 0.834], ["Ti", "4i", 0.2971, 0, 0.6042], ["Ti", "4i", 0.3395, 0, 0.3767], ["Ti", "4i", 0.3788, 0, 0.1389], ["O", "4i", 0.1499, 0, 0.8562], ["O", "4i", 0.1913, 0, 0.6407], ["O", "4i", 0.23, 0, 0.4215], ["O", "4i", 0.2681, 0, 0.2007], ["O", "4i", 0.3175, 0, 0.9734], ["O", "4i", 0.3384, 0, 0.7579], ["O", "4i", 0.3783, 0, 0.5395], ["O", "4i", 0.417, 0, 0.318], ["O", "4i", 0.4678, 0, 0.12]], "relaxed_in": "r²SCAN", "starting_structure": "a calculated one from the Materials Project"}, "ground_state": {"method": "r²SCAN", "program": "our DFT code", "energy_above_hull_meV_per_atom": 0, "magnetic_order": "none"}, "run_times": {"this_property": ["Our DFT code, r²SCAN single point with Bader charges (30 atoms, 120 k-points): 21 s on 16 vCPUs (AMD EPYC)."]}}